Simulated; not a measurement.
{"formula": "BaRu(AsO4)2", "space_group": "P-3", "property": "band gap", "method": {"name": "HSE06, without phonons or spin–orbit coupling", "program": "dft", "known_error": "In our one test on a magnet of a 4d or 5d metal HSE06's gap was about 2 eV wider than the measured one, and in 44 magnetic insulators of 3d metals it missed by 0.7 eV on average."}, "notes": ["Coordinates of k are in the reciprocal axes of the conventional cell.", "The remaining notes are on the crystal's structure and ground state.", "r²SCAN can choose the wrong magnetic order, or give one to a crystal that really has none."], "caution": "Some of these results are doubtful; see the notes after them.", "structure": {"cell": {"a": 4.989, "c": 7.867}, "sites": [["Ba", "1a", 0, 0, 0], ["Ru", "1b", 0, 0, 0.5], ["As", "2d", "1/3", "2/3", 0.2837], ["O", "2d", "1/3", "2/3", 0.0723], ["O", "6g", 0.0235, 0.3233, 0.3455]], "relaxed_in": "r²SCAN", "starting_structure": "a calculated one from the Alexandria database"}, "values": {"band_gap_eV": 1.93, "gap_type": "direct", "valence_top_at": "M", "conduction_bottom_at": "M", "least_direct_gap_eV": 1.93}, "ground_state": {"method": "r²SCAN", "program": "dft", "energy_above_hull_meV_per_atom": 58, "band_gap_eV": 0.41, "magnetic_order": "ferromagnetic", "kind_of_order_is_decided_in_this_method": false}, "notes_on_the_results": {"notes": ["Both edges belong to the minority spin.", "The valence bands are as high at a point near k = (0.1, 0.4, 0.25), to within 0.01 eV.", "HSE06 can hold up moments and open a false gap in a compound of a 4d or 5d metal that is really a metal, as many ruthenates and molybdates are.", "The remaining notes are on the crystal's structure and ground state.", "The magnetic order is undecided, since the lowest states are too close to rank with confidence.", "A distortion to a lower symmetry strains the crystal by up to 0.2% and shifts atoms by up to 0.06 Å, which is averaged out in the structure that is given.", "The ground state leaves out spin–orbit coupling, which is strong on Ru, and can change or remove the moments, and with them the order and any gap."]}, "run_times": {"this_property": ["HSE06 single point with band energies (12 atoms, 60 k-points, bands at 8 k-points, spin-polarised): 58 s on 16 vCPUs (AMD EPYC)."]}}